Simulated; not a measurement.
{"formula": "TbN", "space_group": "Fm-3m", "property": "relaxed structure and ground state", "method": {"name": "optB86b-vdW", "program": "VASP 6.6.1", "in_general": "The crystal is relaxed with density functional theory in VASP, a plane-wave PAW code, using optB86b-vdW, a nonlocal van der Waals functional, with spin. DFT starts from a learned potential's guess (PET-MAD or PET-OMat) where that lies near the starting structure, and from the starting structure too where the guess goes far. A few collinear magnetic orders are tried wherever a moment survives, and the relaxation keeps the starting symmetry unless such an order lowers it. All this is at 0 K, for perfectly ordered crystals, without zero-point energy, spin–orbit coupling or a Hubbard U. VASP gives the energies, forces and stresses, and our own optimiser moves the atoms and the cell, with the stress corrected for the finite cutoff.", "caveats": ["Holding 4f in the core can leave false steps in formation energy against La and Lu, which keep it in the valence. We haven't measured them in optB86b-vdW. A frozen 4f shell overstates the lanthanides' contraction. In our r²SCAN tests against measured cells, insulators' volumes were typically 2% too large with Pr or Nd and 1 to 2% too small with Dy to Tm, against 0.5% too large with Y, La or Lu.", "Our PAW files hold the 4f electrons of Tb in the core, as those of a trivalent ion, so its 4f moments and levels are left out unless a method treats that shell by name."]}, "notes": ["Tb is calculated as trivalent, with its 4f electrons held in the core, so their moment and levels are left out.", "Holding 4f in the core can leave false steps in formation energy against La and Lu, which keep it in the valence. We haven't measured them in optB86b-vdW. A frozen 4f shell overstates the lanthanides' contraction. In our r²SCAN tests against measured cells, insulators' volumes were typically 2% too large with Pr or Nd and 1 to 2% too small with Dy to Tm, against 0.5% too large with Y, La or Lu."], "values": {"volume_Å3_per_atom": 14.85, "density_g_per_cm3": 9.67, "formation_energy_eV_per_atom": -1.878, "band_gap_eV": 0.0, "magnetic_order_without_4f_moments": "none"}, "structure": {"cell": {"a": 4.916}, "sites": [["Tb", "4a", 0, 0, 0], ["N", "4b", 0.5, 0.5, 0.5]], "relaxed_in": "optB86b-vdW", "starting_structure": "a measured one from the Crystallography Open Database", "before_relaxation": {"space_group": "Fm-3m", "cell": {"a": 4.933}, "sites": [["Tb", "4a", 0, 0, 0], ["N", "4b", 0.5, 0.5, 0.5]]}}, "measured": ["Measured at an unlisted temperature: a = 4.933 Å (Wyckoff, Crystal Structures, volume 1, 1963; COD 9008735). The relaxed volume is 1.0% smaller."], "notes_on_the_results": {"notes": ["Relaxed TbN: space group Fm-3m, 2 atoms in the primitive cell, 14.85 Å³ per atom, 9.67 g/cm³", "Neighbours: Tb has 6 N at 2.46 Å and 12 Tb at 3.48 Å [TbN₆ octahedron]. N has 6 Tb at 2.46 Å.", "Formation energy: −1.878 eV per atom, from hcp Tb (space group P6_3/mmc) and N₂ molecules.", "Magnetism: no moments. No lower state came from starting with parallel spins. Tb's 4f moment is left out, since its 4f electrons are held in the core.", "Band gap (optB86b-vdW): none, or under 0.05 eV, as the valence and conduction bands touch or nearly do. The density of states at the Fermi level, averaged over about 0.1 eV, is under 0.02 per eV per atom."]}, "run_times": {"this_calculation": ["VASP, optB86b-vdW single point, 3 runs (2 atoms, light settings): from 11 s (6×6×6 k-mesh, spin-polarised) to 47 s (11×11×11 k-mesh, spin-polarised) on 16 vCPUs, summing to 97 s.", "The learned potential PET-OMat, finite-difference Hessian to precondition DFT's relaxation, 2 runs (2 atoms): 9 to 12 s each on 4 vCPUs (Intel Xeon).", "VASP, optB86b-vdW relaxation, 2 runs (2 atoms, 3 steps): 40 s (15×15×15 k-mesh) and 8.4 min (12×12×12 k-mesh) on 16 vCPUs.", "VASP, optB86b-vdW single point with band energies (2 atoms, 11×11×11 k-mesh, bands at 545 k-points): 37 s on 16 vCPUs (Intel Xeon).", "Together these used 3.0 vCPU-hours."]}}